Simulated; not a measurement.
{"formula": "Ti2NbZn6", "space_group": "P6/mmm", "property": "orbital make-up of the electronic states", "method": {"name": "r²SCAN, with Löwdin's projections of the states", "program": "our DFT code", "known_error": "In our tests on 61 crystals, our DFT code and VASP agreed within 0.05 eV on a centre and 1 point on a share nine times in ten, but another choice of orbitals often changes a share by 10 to 60% of itself, and typically moves a centre by 0.1 eV, or by 0.3 for an early metal's d and 0.7 for a metal's p."}, "notes": ["Our DFT code projects the states on free atoms' orbitals, made orthogonal by Löwdin's method, and our own script averages over energy, so counts and shares are approximate.", "A shell's centre is the mean energy of the middle 80% of its filled states, over all its element's atoms, and its marks are the means around their 10% and 90% points. Its count includes its share of the bonds, so a formally empty shell has one too.", "In our tests against measurement (in arXiv:1505.05245 and arXiv:2007.11150), r²SCAN put the d states of Zn and Cd 1.6 to 3.2 eV too high.", "Energies are from the Fermi level, and states are counted down to −17 eV. A shell may have gaps between its marks, so its centre is a mean and needn't be a level. Weight in a distant band can pull a mark far out, and the centre too.", "Densities of states are of both spins, and are converged to about 5%, except beside narrow peaks and in dips. Those at the Fermi level are averaged over about 0.1 eV, so beside a steep edge they take in its tail.", "The rest of the states lies in shells that aren't named, such as most elements' outer s, or in no orbital, as between the atoms. Most metals' empty p shells aren't projected on, so their neighbours' counts and shares take in part of that weight."], "caution": "The crystal's structure or ground state is in some doubt; see the notes after the results.", "structure": {"cell": {"a": 7.307, "c": 2.93}, "sites": [["Ti", "2c", "1/3", "2/3", 0], ["Nb", "1a", 0, 0, 0], ["Zn", "6k", 0.3341, 0, 0.5]], "relaxed_in": "r²SCAN", "starting_structure": "a calculated one from the Alexandria database"}, "values": {"filled_shells": {"Ti 3d": {"electrons_per_atom": 3.2, "centre_eV": -1.44, "lower_mark_eV": -4.8, "upper_mark_eV": -0.2}, "Nb 4d": {"electrons_per_atom": 4.9, "centre_eV": -1.95, "lower_mark_eV": -5.6, "upper_mark_eV": -0.4}, "Zn 3d": {"electrons_per_atom": 9.9, "centre_eV": -7.38, "lower_mark_eV": -7.9, "upper_mark_eV": -6.8}}, "states_at_the_fermi_level_per_eV_per_atom": 0.56, "mean_states_per_eV_per_atom_in_ranges_from_the_fermi_level": {"−1.5 to 0 eV": 0.69, "−0.3 to 0 eV": 0.55, "0 to 0.3 eV": 0.58, "0 to 1.5 eV": 0.72}, "shares_at_the_fermi_level_percent": {"Ti 3d": 60, "Nb 4d": 19, "Zn 3d": 2, "the rest": 19}, "states_at_the_fermi_level_per_eV_per_atom_of_its_element": {"Ti 3d": 1.52, "Nb 4d": 0.97, "Zn 3d": 0.02}}, "ground_state": {"method": "r²SCAN", "program": "our DFT code", "energy_above_hull_meV_per_atom": 86, "magnetic_order": "antiferromagnetic", "kind_of_order_is_decided_in_this_method": false}, "notes_on_the_results": {"notes": ["Within 1.5 eV of the Fermi level the density of states, per eV and atom and averaged over about 0.1 eV, is highest (1.08) at +1.10 eV. Within 1.5 eV of the Fermi level it is lowest (0.40) at +0.50 eV.", "The remaining notes are on the crystal's structure and ground state.", "The magnetic order is undecided, since the lowest states are too close to rank with confidence. DFT often gives a metal weak moments that the real one lacks, so this one's may not be real."]}, "run_times": {"this_property": ["Our DFT code, r²SCAN single point with density of states (18 atoms, 180 k-points, 1,188-point k-mesh for the density of states, spin-polarised): 98 s on 16 vCPUs (AMD EPYC)."]}}